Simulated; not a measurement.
{"fragment": "CpH", "formula": "C5H6", "covered_by": "Al(CH3)*, 6 in the cell, or 6.4 a nm²", "abbreviations": {"CpH": "cyclopentadiene, C5H6"}, "face": "NiAl(110)", "about": "Part of a network of reactions for the thermal atomic layer deposition of NiAl on itself. The slab was cut from the crystal at rev-vdW-DF2's lattice (a = 2.881 Å), and is 6.2 Å thick, with its lowest 50% of atoms held and Al and Ni outermost. In rev-vdW-DF2 it had the lowest surface energy of 8 endings of 5 low-index faces that aren't polar, each in its smallest cell, at chemical potentials midway between those of the film's equilibria with its two neighbouring solids. In rev-vdW-DF2's tests of this slab with Cl, CO and an adatom, a finer k-mesh than the energies' moved an energy of adsorption by up to 0.02 eV (1.2%), a wider cell (where the site was the same) by 0.01 eV (1.1%), and more held layers by 0.04 eV (2.9%), where the percentages are of those energies' mean size.", "method": "Plane-wave PAW DFT in our DFT code. rev-vdW-DF2 made the structures and vibrations, from starts that learned potentials proposed, and r²SCAN+rVV10, optB88-vdW and RPBE are single points on those structures. optB88-vdW is close kin to rev-vdW-DF2, so their agreement shows little. RPBE has no dispersion, so it binds large fragments too weakly, to the slab and to each other. A star marks what is adsorbed. Energies are electronic, with no zero-point energy unless they say so. PET-MAD ran with D3 dispersion. The slab is Al32Ni32, with its lowest 32 atoms held, in a cell of 0.94 nm² by 27.5 Å, with a dipole correction. Its k-mesh is 2×2 shifted for structures and 3×3 for energies, which are extrapolated from a Gaussian smearing of 0.2 eV. Each energy had a search for lower electronic states. rev-vdW-DF2's also tested for a magnet, and the other methods have spin only where it found one. In a bond or a structure the slab's atoms are marked (s) and the layer's (l), and z is from the slab's highest atom under the layer alone. Atoms count as bonded within 1.22 times the sum of their covalent radii plus 0.1 Å, and hollows of different stacking aren't told apart. Wavenumbers are with the slab held still, so by the reduced mass the stretch of a bond to one of its atoms is too low, by up to about half where that atom is much the lighter. The layer is held still too, so the stretch of a heavy atom's bond to one of its light atoms can be several times too low. The layer's copies are spectators, and whatever the equation names is added to them. Every structure has that same count, which stay whole on the slab but are arranged anew, and its energy is taken against the layer alone, as its own search arranged it, which needn't be the lowest way. What is added can squeeze the spectators into the rest of a small cell, which can cost more than on a wide face at this coverage. Only a metal atom that is added, bare or in a complex, may bond to spectators, and not if one of its ligands is their like. Any other bond to one counts as another species, and so as another step. Whether such a layer would form, or last at a process's temperature, isn't tested here.", "the_layer_alone_in_rev-vdW-DF2": {"copies_by_their_bonds": {"Al to 2 Al and 2 Ni": 6}, "contacts_of_bonding_length_between_copies": {"Al–Al": 4}}, "known_errors": ["Against 9 binding energies of H, O and small molecules on Ru, Rh and Ir, derived from measurements, the mean absolute error was 0.33 eV (29% of the mean size) in rev-vdW-DF2, 0.49 (43%) in r²SCAN+rVV10, 0.33 (29%) in optB88-vdW and 0.29 (25%) in RPBE. In rev-vdW-DF2, all of them were too strong. RPBE's error is mostly that of NH₃ and two alkanes, which it binds too weakly or not at all. In rev-vdW-DF2, 7 differences between them of over 0.2 eV (0.61 on average) were 25% off, and 100% had the right sign. So rev-vdW-DF2 missed our pass mark (0.2 eV and 25%, with differences under 50% off and 85% right in sign). Trends between faces are barely tested. No measured case had a halogen, a precursor or a large ligand, or was on Mo or a compound.", "That check is of clean faces. Among spectators only two values were checked, water's binding among O on Ru and CO's barrier to burning among O on Rh (with 0.44 of a layer, against the measured 0.5), and the mean absolute error was 0.18 eV (20% of the mean size) in rev-vdW-DF2, 0.33 (37%) in r²SCAN+rVV10, 0.18 (21%) in optB88-vdW and 0.27 (30%) in RPBE. These are too few for a pass.", "A lower arrangement may exist. A fragment that is no step's reactant has seldom had such a start.", "Of 161 random states and tops on covered faces, a search twice as long from another seed found one lower by over 0.1 eV for 29 (18%), by 1.12 eV at most, and only a higher one for 25. It found one for 1 of the 2 that had none.", "In 14 random cases with no spin in the narrower cells, VASP's r²SCAN+rVV10 gave the saddles' heights over their two ends within 0.008 eV of this program's on average (1.0% of their mean size), and 0.04 eV at worst."], "search": "The learned potential PET-MAD relaxed 56 starts, and then 32 changes to the lowest. Some were set aside, as it bonded to a spectator (25 starts); a spectator broke up (1 start). Another learned potential relaxed the lowest again. DFT relaxed 5 of the proposed structures.", "reaction": "CpH(g) → CpH*", "its_energy_eV": {"covered": {"rev-vdW-DF2": -0.26, "r²SCAN+rVV10": -0.29, "optB88-vdW": -0.37, "RPBE": 0.12, "range": "0.49 eV, 188% of their mean size (0.11 eV without RPBE)", "signs": "differ, but only by RPBE's"}, "clean": {"rev-vdW-DF2": -0.67, "r²SCAN+rVV10": -0.94, "optB88-vdW": -0.52, "RPBE": 0.51}}, "rise_from_the_clean_face_eV": {"rev-vdW-DF2": 0.41, "r²SCAN+rVV10": 0.65, "optB88-vdW": 0.16, "RPBE": -0.39, "range": "1.04 eV, 258% of their mean size (0.49 eV without RPBE)", "signs": "differ, but only by RPBE's"}, "in_rev-vdW-DF2": {"bonded": "it lies clear of the slab", "bonded_on_the_clean_face": "C to 1 Al and 1 Ni (×2); C to 1 Ni (×2)", "bonds_to_the_slab_Å": "none, and the nearest contact is 6.45 Å", "own_bonds_Å": {"C1–C3": 1.46, "C3–C5": 1.35, "C5–C7": 1.5, "C1–C10": 1.35, "C7–C10": 1.5}, "bader_charge_e": 0.01, "bader_charges_e": {"C1": -0.04, "C3": -0.04, "C5": -0.05, "C7": 0.01, "C10": -0.06}, "work_function_eV": {"the_layer_alone": 4.16, "with_it": 4.05}, "wavenumbers_cm-1": "15 29 36 51 65 81 336 513 662 684 797 798 876 910 918 923 951 1000 1073 1080 1095 1221 1275 1342 1364 1492 1577 2923 2945 3100 3111 3128 3134", "to_the_nearest_spectators_Å": ["H4–H(l) 2.69", "C10–H(l) 2.92", "C3–H(l) 2.97"], "structure_Å": "C1 0.00 0.00 6.51; H2 -0.87 0.56 6.16; C3 0.02 -1.44 6.75; H4 -0.83 -2.11 6.60; C5 1.26 -1.81 7.17; H6 1.59 -2.81 7.43; C7 2.13 -0.59 7.25; H8 2.51 -0.41 8.27; H9 3.02 -0.68 6.61; C10 1.22 0.52 6.79; H11 1.52 1.56 6.72; H(l) -1.88 -1.67 4.16; H(l) 1.83 -0.54 4.14; H(l) 0.57 -2.92 4.23"}, "notes": ["CpH* is bound differently on the clean face (C to 1 Al and 1 Ni (×2); C to 1 Ni (×2)), so the two faces' values are of unlike states."], "run_times": ["a search for a fragment's layers with the learned potential PET-MAD (119 atoms): 1,716 s on 16 vCPUs (AMD EPYC).", "anneals by molecular dynamics, and relaxations with a learned potential, and not DFT (94 atoms): 139 s on one shared H100.", "relaxations with a learned potential, and not DFT, 2 runs (94 to 105 atoms): 1 to 2 s each on one shared H100.", "rev-vdW-DF2 relaxation of a slab in our DFT code, 9 runs (94 to 105 atoms): 92 to 401 s each on 16 vCPUs (AMD EPYC, Intel Xeon).", "rev-vdW-DF2 single point on a slab in our DFT code, with a search for lower electronic states, 4 runs (94 to 105 atoms): 26 to 464 s each on 16 vCPUs (AMD EPYC, Intel Xeon).", "a search for a fragment's poses with the learned potential PET-MAD (75 atoms): 558 s on 16 vCPUs (AMD EPYC).", "a search for a fragment's poses among spectators with the learned potential PET-MAD (105 atoms): 311 s on 16 vCPUs (AMD EPYC).", "r²SCAN+rVV10 single point on a slab in our DFT code, with a search for lower electronic states, 2 runs (94 to 105 atoms): 245 to 260 s each on 16 vCPUs (Intel Xeon).", "optB88-vdW single point on a slab in our DFT code, with a search for lower electronic states, 2 runs (94 to 105 atoms): 67 to 130 s each on 16 vCPUs (Intel Xeon).", "RPBE single point on a slab in our DFT code, with a search for lower electronic states, 2 runs (94 to 105 atoms): 27 to 41 s each on 16 vCPUs (AMD EPYC).", "rev-vdW-DF2 force constants of an adsorbate by finite differences in our DFT code, 2 runs (105 atoms): 579 to 1,770 s each on 16 vCPUs (Intel Xeon)."]}